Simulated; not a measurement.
{"formula": "BaIn2GaSn", "space_group": "Imm2", "property": "orbital make-up of the electronic states", "method": {"name": "r²SCAN, with Löwdin's projections of the states", "program": "our DFT code", "known_error": "In our tests on 61 crystals, our DFT code and VASP agreed within 0.05 eV on a centre and 1 point on a share nine times in ten, but another choice of orbitals often changes a share by 10 to 60% of itself, and typically moves a centre by 0.1 eV, or by 0.3 for an early metal's d and 0.7 for a metal's p."}, "notes": ["Our DFT code projects the states on free atoms' orbitals, made orthogonal by Löwdin's method, and our own script averages over energy, so counts and shares are approximate.", "A shell's centre is the mean energy of the middle 80% of its filled states, over all its element's atoms, and its marks are the means around their 10% and 90% points. Its count includes its share of the bonds, so a formally empty shell has one too.", "Energies are from the Fermi level, and states are counted down to −17 eV. A shell may have gaps between its marks, so its centre is a mean and needn't be a level. Weight in a distant band can pull a mark far out, and the centre too.", "Densities of states are of both spins, and are converged to about 5%, except beside narrow peaks and in dips. Those at the Fermi level are averaged over about 0.1 eV, so beside a steep edge they take in its tail.", "The rest of the states lies in shells that aren't named, such as most elements' outer s, or in no orbital, as between the atoms. Most metals' empty p shells aren't projected on, so their neighbours' counts and shares take in part of that weight.", "The empty d shell of Ba is projected on for the shares, and not for the counts.", "The d shell of Ba is wide enough to take in part of the neighbours' states, so its weight at the Fermi level can be too high.", "These states are calculated without spin–orbit coupling, which would split Ba 5p, In 5p and Sn 5p.", "The remaining notes are on the crystal's structure and ground state.", "r²SCAN puts grey tin, the reference for Sn, about 0.1 eV per atom too far below white tin, the metal (against the real difference in Mehl et al., arXiv:2010.07168). So a metal's formation energy can be about 0.1 eV too high for each Sn atom, as our fit to measured intermetallics also finds, with a wide scatter. That changes its energy above the hull only where elemental Sn is a competing phase."], "structure": {"cell": {"a": 5.239, "b": 4.924, "c": 11.331}, "sites": [["Ba", "2a", 0, 0, 0], ["In", "2a", 0, 0, 0.3608], ["In", "2b", 0, 0.5, 0.7514], ["Ga", "2b", 0, 0.5, 0.2357], ["Sn", "2a", 0, 0, 0.6137]], "relaxed_in": "r²SCAN", "starting_structure": "a calculated one from the Alexandria database"}, "values": {"filled_shells": {"Ba 5p": {"electrons_per_atom": 6.0, "centre_eV": -14.51, "lower_mark_eV": -14.6, "upper_mark_eV": -14.3}, "In 5s": {"electrons_per_atom": 1.1, "centre_eV": -5.97, "lower_mark_eV": -9.1, "upper_mark_eV": -2.2}, "In 5p": {"electrons_per_atom": 2.2, "centre_eV": -3.29, "lower_mark_eV": -8.3, "upper_mark_eV": -0.8}, "Ga 4s": {"electrons_per_atom": 1.4, "centre_eV": -5.71, "lower_mark_eV": -9.0, "upper_mark_eV": -1.4}, "Ga 4p": {"electrons_per_atom": 2.1, "centre_eV": -3.0, "lower_mark_eV": -8.2, "upper_mark_eV": -0.6}, "Sn 5s": {"electrons_per_atom": 1.3, "centre_eV": -7.74, "lower_mark_eV": -9.5, "upper_mark_eV": -3.7}, "Sn 5p": {"electrons_per_atom": 2.9, "centre_eV": -2.96, "lower_mark_eV": -6.7, "upper_mark_eV": -0.9}}, "states_at_the_fermi_level_per_eV_per_atom": 0.26, "mean_states_per_eV_per_atom_in_ranges_from_the_fermi_level": {"−1.5 to 0 eV": 0.36, "−0.3 to 0 eV": 0.3, "0 to 0.3 eV": 0.26, "0 to 1.5 eV": 0.48}, "shares_at_the_fermi_level_percent": {"In 5p": 27, "Ga 4p": 20, "Ba 5d": 15, "Sn 5p": 13, "In 5s": 10, "Ga 4s": 8, "Sn 5s": 2, "the rest": 5}, "states_at_the_fermi_level_per_eV_per_atom_of_its_element": {"Ba 5d": 0.19, "In 5s": 0.064, "In 5p": 0.18, "Ga 4s": 0.11, "Ga 4p": 0.27, "Sn 5s": 0.029, "Sn 5p": 0.17}}, "ground_state": {"method": "r²SCAN", "program": "our DFT code", "energy_above_hull_meV_per_atom": 35, "magnetic_order": "none"}, "notes_on_the_results": {"notes": ["Within 1.5 eV of the Fermi level the density of states, per eV and atom and averaged over about 0.1 eV, is highest (0.65) at +0.90 eV. Within 1.5 eV of the Fermi level it is lowest (0.26) at +0.10 eV."]}, "run_times": {"this_property": ["Our DFT code, r²SCAN single point with density of states, 2 runs (5 atoms, 8×8×8 k-mesh, 15×15×15 k-mesh for the density of states): 31 to 33 s each on 16 vCPUs (AMD EPYC).", "Of these, the runs added for the analysis of the shells (methods run: r²SCAN) used 8.3 vCPU-minutes.", "Of these, the runs added for the analysis of the Fermi level (methods run: r²SCAN) used 8.8 vCPU-minutes.", "A calculation may also rest on runs that weren't added for it."]}}